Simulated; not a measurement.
{"formula": "Cu3NbS4", "space_group": "P-43m", "property": "the gap in a hybrid made for molecules, with unscreened exchange at long range", "method": {"name": "a long-range corrected hybrid, starting from the crystal as relaxed in r²SCAN", "program": "dft", "settings": {"hybrid": "CAM-B3LYP"}, "run_in": "CAM-B3LYP", "as_run": ["The DFT code calculated the crystal as relaxed in r²SCAN, with no atom moved, in CAM-B3LYP, which has 19% exact exchange at short range and 65% at long range, with parameters fitted to molecules."], "in_general": "CAM-B3LYP (Yanai et al., 2004) and LC-ωPBE (Vydrov and Scuseria, 2006) lack a crystal's screening. Spin–orbit coupling and zero-point motion are left out. Allowing for those, in our tests CAM-B3LYP's gaps were 1 to 3 eV too wide in semiconductors and main-group oxides, and LC-ωPBE's 4 to 5, reaching 5 and 7 with partly filled d shells. CAM-B3LYP was within about 1 eV in alkali halides and alkaline-earth fluorides. The DFT code gives the levels and the moments. Our own scripts find the band edges, taking levels between the k-mesh's points from a like hybrid of shorter range."}, "notes": ["The DFT code calculated the crystal as relaxed in r²SCAN, with no atom moved, in CAM-B3LYP, which has 19% exact exchange at short range and 65% at long range, with parameters fitted to molecules."], "structure": {"cell": {"a": 5.485}, "sites": [["Cu", "3c", 0, 0.5, 0.5], ["Nb", "1b", 0.5, 0.5, 0.5], ["S", "4e", 0.2568, 0.2568, 0.2568]], "relaxed_in": "r²SCAN", "starting_structure": "a measured one from the Crystallography Open Database"}, "values": {"band_gap_by_CAM-B3LYP_in_eV": 5.41}, "notes_on_the_results": {"notes": ["Band gap (CAM-B3LYP): 5.41 eV, indirect, from R to X. The least direct gap is 5.91 eV, at a point near k = (0.5, 0.5, 0.3). r²SCAN's own gap is 1.83 eV, and its least direct gap is 2.26 eV. Here k is in the reciprocal axes of the conventional cell."]}, "run_times": {"this_calculation": ["CAM-B3LYP single point (8 atoms, 54 k-points): 14 s on 16 vCPUs (AMD EPYC).", "The DFT code, double-range-separated hybrid single point with band energies (8 atoms, 54 k-points, bands at 6 k-points): 37 s on 16 vCPUs (AMD EPYC).", "Together these used 14 vCPU-minutes."]}}